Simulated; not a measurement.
{"formula": "CaIn2Bi2", "space_group": "I4/mmm", "property": "plasma frequency and Fermi velocity", "method": {"name": "r²SCAN+rVV10", "program": "The DFT code and BoltzTraP2 26.3.1", "known_error": "In our tests on 28 metals, its plasma frequencies missed the measured ones by 13% in the median and were mostly too high, most of all in the magnets Fe and FeSn, at 1.7 and 2.6 times the measured."}, "notes": ["BoltzTraP2 interpolated the bands from 840 irreducible k-points. The sums over the Fermi surface are at 300 K, without spin–orbit coupling. The plasma frequency is Drude's, unscreened. All electrons are taken to have one mean free path λ, which isn't calculated. Correlations that make electrons heavier are left out."], "caution": "The crystal's structure or ground state is in some doubt; see the notes after the results.", "structure": {"cell": {"a": 4.281, "c": 16.826}, "sites": [["Ca", "2a", 0, 0, 0], ["In", "4d", 0, 0.5, 0.25], ["Bi", "4e", 0, 0, 0.409]], "relaxed_in": "r²SCAN+rVV10", "starting_structure": "a calculated one from the Alexandria database"}, "values": {"plasma_frequency_eV": 5.5, "rms_fermi_velocity_1e5_m_per_s": 9.51, "resistivity_times_mean_free_path_1e-16_ohm_m2": 16.0, "lowest_plasma_frequency_eV": 4.93, "highest_plasma_frequency_eV": 5.77, "resistivity_times_mean_free_path_along_best_axis_1e-16_ohm_m2": 14.2, "resistivity_times_mean_free_path_along_worst_axis_1e-16_ohm_m2": 21.2}, "ground_state": {"method": "r²SCAN+rVV10", "program": "dft", "energy_above_hull_meV_per_atom": 134, "magnetic_order": "none"}, "notes_on_the_results": {"notes": ["The plasma frequency is 5.77 eV in the ab plane and 4.93 along c, with a root mean square of 5.50. On their own k-mesh, these sums have 0.40 states per eV and atom at the Fermi level.", "The resistivity times λ is 14.2 × 10⁻¹⁶ Ω m² in the ab plane and 21.2 along c, with a harmonic mean of 16.0.", "The remaining notes are on the crystal's structure and ground state.", "Another structure of this formula, one built by analogy with a form of CaIn₂P₂, in space group P6_3/mmc, lies 131 meV per atom below the crystal."]}, "run_times": {"this_property": ["r²SCAN+rVV10 single point with band energies, 2 runs (5 atoms, 400 k-points): 7 s (bands at 60 k-points) and 13 s (bands at 157 k-points) on 4 vCPUs (AMD EPYC).", "r²SCAN+rVV10 single point with band energies, 5 runs (5 atoms, 400 k-points): from 5 s (bands at 320 k-points) to 7 s (bands at 840 k-points) on 16 vCPUs (AMD EPYC), summing to 28 s.", "BoltzTraP2, band interpolation and Boltzmann transport, 4 runs (5 atoms, 5 bands): from 9 s (60 irreducible k-points) to 15 s (840 irreducible k-points) on 4 vCPUs (AMD EPYC), summing to 47 s.", "Together these used 12 vCPU-minutes."]}}